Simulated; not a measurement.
{"formula": "CdZrBr6", "space_group": "P-31c", "property": "refractive index and optical absorption", "method": {"name": "r²SCAN+rVV10 by independent particles, moved to HSE06's gap, without excitons, local fields, phonons or spin–orbit coupling", "program": "dft", "known_error": "In our tests on 54 crystals with direct gaps over 1.2 eV, it missed the refractive index measured below the gap by 3% on average, while Abbe numbers were about a quarter too high, and absorption near the edge was often only half the measured."}, "notes": ["Local fields would lower the index and the absorption most for light polarised perpendicular to its layers. In our tests on four layered semiconductors, that index less the one within the layers was 0.2 to 0.6 too high, so a large birefringence may be half the real one, and a small one many times too small or of the wrong sign.", "The onsets share the error of HSE06's gap. In our tests on 31 oxides and halides of Zn, Cd, Ga, In, Ge, Sn or Sb, HSE06's gap was nearly always narrower than the measured one, by 0.55 eV on average.", "The remaining notes are on the crystal's structure and ground state.", "The gap of a halide in r²SCAN+rVV10 is typically 25 to 35% too narrow, by our tests."], "caution": "Some of these results are doubtful; see the notes after them.", "values": {"refractive_index_at_long_wavelengths": 2.07, "electronic_permittivity": 4.27, "refractive_index_at_589_nm": 2.16, "refractive_index_at_589_nm_by_polarisation": {"across c": 2.18, "along c": 2.13}, "birefringence_at_long_wavelengths": 0.032, "birefringence_at_589_nm": 0.042, "abbe_number": 14, "onset_of_direct_absorption_at_1_per_μm_eV": 3.64, "onset_above_band_gap_eV": 0.02, "onset_of_direct_absorption_at_10_per_μm_eV": 3.78, "direct_absorption_at_589_nm_per_μm": 0, "efficiency_of_an_ideal_solar_cell_0.5_μm_thick_by_direct_absorption_percent": 0.7}, "structure": {"cell": {"a": 6.772, "c": 12.474}, "sites": [["Cd", "2a", 0, 0, 0.25], ["Zr", "2c", "1/3", "2/3", 0.25], ["Br", "12i", 0.0204, 0.3485, 0.1258]], "relaxed_in": "r²SCAN+rVV10", "starting_structure": "a calculated one, made by putting other elements into a structure from the Materials Project or the Crystallography Open Database and relaxing it with the learned potential PET-OMat"}, "ground_state": {"method": "r²SCAN+rVV10", "program": "dft", "energy_above_hull_meV_per_atom": 6, "magnetic_order": "none"}, "notes_on_the_results": {"notes": ["Every transition is moved up by 0.71 eV, which makes the least direct gap 3.63 eV, as in HSE06. That is also its band gap, to within 0.02 eV.", "The transition across r²SCAN+rVV10's least direct gap, at Γ, is weak: its Kane energy 2|p|²/m is 0.93 eV, as a mean over polarisations (1.2 across c and 0.40 along c). That is summed over the 3 transitions within about 0.03 eV of the lowest. The first transition at that point whose mean Kane energy is 1 eV or more lies 0.35 eV higher.", "The polarisations' onsets lie close together: their spread, from where one reaches 1 per μm to where all do, is 0.06 eV.", "Up to 11 eV, the mean ε₂, smoothed by 0.1 eV, has peaks of 6.4 at 4.2 eV, 5.3 at 6.5 eV and 5.6 at 8.5 eV.", "Spin–orbit coupling, which is left out, narrows the least direct gap by 0.14 eV, and may move the onsets by as much."]}, "run_times": {"this_property": ["HSE06 single point with band energies (16 atoms, 32 k-points, bands at 4 k-points): 40 s on 16 vCPUs (AMD EPYC).", "r²SCAN+rVV10 single point with independent-particle optics (16 atoms, 48 k-points, 171 bands, k·p interpolation between the k-points): 83 s on 4 vCPUs (Intel Xeon).", "r²SCAN+rVV10 single point with independent-particle optics (16 atoms, 48 k-points, 1 k-point for the optics, 46 empty bands): 41 s on 4 vCPUs (Intel Xeon).", "Together these used 19 vCPU-minutes."]}}